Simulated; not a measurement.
{"material": "amorphous Ge₃₇Si₁₈Se₄₅", "family": "infrared chalcogenide glasses", "design": {"base": "Se", "second": "Ge", "second_percent": 37, "third": "Si", "third_percent": 18, "fourth": null, "fourth_percent": 0}, "nominal_atomic_percent": {"Ge": 37.0, "Se": 45.0, "Si": 18.0}, "method": "One cell of this glass, which learned potentials quenched from the melt and DFT then relaxed. One cell's values scatter about the glass's. The melts were cooled under a load, which was chosen to bring six trial glasses near their measured densities. So fast a quench leaves more disorder than a real glass has, and the composition may really crystallise or unmix. VASP then calculated the cells in r²SCAN+rVV10 at one k-point, without spin. A cell counts as relaxed if no force is over 0.15 eV/Å. A learned potential proposes how the ions follow a strain or a field, and directions in which it slides are pinned. That can leave one cell's modulus a fifth too high. The moduli are Voigt's averages, an upper bound. Neighbours are counted within 0.4 Å of the sum of their covalent radii but not across four-membered rings, and their means are over the atoms. The mean bond length averages each kind of bond's median. The formation energy is from the elements' crystals and molecules, whose runs had their own cutoff and k-meshes, with no correction. The electrons' responses are plain r²SCAN's. The spectrum is of independent electrons on a finer mesh, with the empty bands raised by HSE06's shift. Tauc's line is fitted where α is 100,000 to 400,000 per cm. The index is at 1550 nm, from that spectrum alone. The index leaves out the defects' absorption, below the Tauc gap or under 0.25 eV in r²SCAN. A nearly gapless cell's index can be a fifth from the others'.", "check_against_measurements": {"summary": "Against measurements on chalcogenide films and glasses, this method's mean error, and its root-mean-square error in a change, were: density 3% low and 4% (32 cases, and 1 with no value); Young's modulus 14% low and 20% (32 cases); index 7% high and 11% (18 cases); dielectric constant κ 4% high and 24% (8 cases, and 2 with no value); Tauc gap 22% low and 29% (27 cases). Over amorphous materials of all sorts, they were 1% high and 2% for 50 bond lengths, and 1% high and 13% for 53 coordination numbers. Between like materials the Tauc gap did no better than predicting no change. There were too few cases to judge dielectric constant κ. No formation energy or thermal conductivity was compared.", "properties": {"density": {"bar": "met", "least_change_taken_as_resolved": "10%"}, "Young's modulus": {"bar": "missed, with an error in a change of 20%, against a bar of 13% and 44% for predicting no change", "least_change_taken_as_resolved": "22%"}, "refractive index": {"bar": "missed, with an error in a change of 11%, against a bar of 3.5% and 22% for predicting no change", "least_change_taken_as_resolved": "13%"}, "mean bond length": {"bar": "missed, with an error in a change of 2.7% among films, against a bar of 2% and 22% for predicting no change", "least_change_taken_as_resolved": "4%"}, "mean coordination number": {"bar": "missed, with an error in a change of 13% (15% among films), against a bar of 10% and 69% for predicting no change", "least_change_taken_as_resolved": "17%"}}, "failed": {"Tauc gap, between like materials": "an error in a change of 29%, against a bar of 9% and 24% for predicting no change"}}, "atoms_in_the_cell": {"Ge": 37, "Se": 45, "Si": 18}, "density_g_per_cm3": 4.083, "youngs_modulus_gpa": 29.738, "mean_coordination": 3.08, "mean_bond_length_angstrom": 2.42, "formation_energy_ev_per_atom": -0.124, "bulk_modulus_gpa": 20.904, "shear_modulus_gpa": 11.774, "failures": [], "structure_from_the_learned_potential": {"cubic_cell_side_angstrom": 13.959, "positions_angstrom": {"Ge": [[2.075, 4.477, 6.98], [9.135, 9.34, 8.774], [10.084, 3.526, 11.353], [1.686, 13.506, 5.88], [8.628, 2.633, 6.047], [13.42, 9.843, 9.704], [0.818, 6.207, 12.079], [0.907, 7.94, 6.507], [3.51, 5.695, 5.343], [9.579, 10.794, 2.585], [11.036, 7.234, 3.35], [3.404, 0.202, 0.782], [11.451, 8.017, 13.735], [12.714, 6.79, 6.969], [0.219, 3.033, 6.212], [12.584, 4.755, 5.521], [12.887, 1.734, 8.078], [11.358, 9.201, 1.968], [0.478, 7.476, 10.054], [9.48, 13.078, 1.334], [1.37, 1.535, 4.529], [10.067, 4.521, 5.16], [3.465, 1.172, 3.131], [0.731, 8.214, 4.027], [1.994, 6.589, 8.294], [2.433, 5.21, 1.967], [2.745, 7.04, 3.463], [13.574, 4.024, 11.471], [13.599, 0.436, 3.082], [4.307, 11.446, 5.033], [10.826, 7.7, 5.794], [8.52, 10.197, 4.95], [13.749, 10.042, 2.401], [4.385, 1.668, 12.786], [6.754, 9.622, 7.584], [13.247, 6.249, 3.692], [10.696, 8.074, 10.487]], "Se": [[9.538, 11.571, 9.552], [11.932, 3.308, 13.207], [1.243, 11.439, 10.535], [3.747, 2.879, 7.685], [4.407, 7.448, 11.102], [8.025, 12.499, 5.831], [6.228, 7.013, 7.893], [9.575, 5.406, 2.969], [7.87, 9.406, 1.448], [0.306, 10.2, 7.185], [6.855, 13.099, 1.955], [12.444, 13.454, 13.472], [11.92, 12.804, 3.941], [5.429, 11.464, 13.19], [5.158, 0.653, 4.92], [3.931, 9.373, 6.513], [3.3, 12.814, 7.569], [5.753, 10.652, 9.57], [5.362, 3.781, 0.862], [13.951, 5.18, 1.544], [7.318, 0.198, 8.823], [9.167, 6.229, 6.637], [1.535, 1.919, 0.539], [10.679, 1.15, 6.56], [1.961, 11.806, 4.287], [9.226, 11.968, 13.118], [11.977, 2.252, 2.95], [11.959, 4.38, 9.651], [0.285, 1.733, 10.972], [13.698, 13.282, 7.383], [4.341, 10.329, 2.454], [9.857, 6.773, 12.378], [10.47, 9.912, 6.659], [1.014, 8.82, 0.542], [5.168, 4.238, 4.461], [10.492, 1.116, 10.73], [2.981, 3.8, 11.047], [5.321, 7.478, 0.554], [6.566, 3.474, 10.097], [6.467, 7.66, 4.199], [4.089, 0.354, 10.648], [8.629, 1.495, 3.689], [11.898, 9.591, 11.947], [7.015, 0.976, 12.59], [1.856, 12.321, 0.467]], "Si": [[0.34, 13.951, 0.808], [12.268, 1.27, 12.073], [4.51, 4.14, 9.376], [1.381, 11.878, 8.379], [3.978, 3.47, 2.703], [6.133, 1.219, 10.423], [4.062, 5.593, 0.28], [3.172, 5.797, 12.117], [10.849, 0.824, 4.305], [12.327, 6.681, 9.309], [6.258, 10.923, 1.289], [7.098, 13.702, 4.213], [4.278, 6.46, 9.051], [4.99, 7.456, 5.948], [13.691, 7.049, 0.047], [4.768, 8.044, 2.704], [7.387, 12.158, 9.99], [7.251, 12.609, 12.309]]}}, "structure_relaxed_by_dft": {"cubic_cell_side_angstrom": 14.0, "positions_angstrom": {"Ge": [[2.075, 4.529, 6.979], [9.197, 9.365, 8.787], [10.411, 3.563, 11.287], [1.628, 13.539, 5.869], [8.555, 2.682, 6.001], [13.545, 9.931, 9.771], [0.746, 6.31, 12.12], [0.897, 7.936, 6.534], [3.489, 5.746, 5.333], [9.629, 10.918, 2.572], [11.082, 7.273, 3.342], [3.302, 0.276, 0.801], [11.538, 8.076, 13.786], [12.747, 6.756, 6.989], [0.186, 2.995, 6.477], [12.64, 4.718, 5.546], [12.991, 1.475, 8.639], [11.386, 9.273, 1.965], [0.489, 7.576, 10.069], [9.503, 13.169, 1.274], [1.287, 1.599, 4.616], [10.096, 4.543, 5.162], [3.386, 1.238, 3.152], [0.678, 8.247, 4.08], [2.025, 6.634, 8.327], [2.422, 5.293, 1.97], [2.716, 7.132, 3.463], [0.062, 3.855, 11.728], [13.564, 0.516, 3.104], [4.267, 11.482, 5.177], [10.891, 7.751, 5.812], [8.606, 10.19, 4.867], [13.754, 10.129, 2.517], [4.387, 1.611, 12.831], [6.851, 9.655, 7.593], [13.277, 6.237, 3.707], [10.792, 8.054, 10.488]], "Se": [[9.599, 11.604, 9.579], [11.992, 3.078, 13.221], [1.629, 11.21, 10.444], [3.816, 2.955, 7.648], [4.487, 7.495, 11.136], [7.833, 12.44, 5.738], [6.244, 7.042, 7.902], [9.597, 5.449, 2.971], [7.873, 9.528, 1.465], [0.265, 10.19, 7.138], [6.844, 13.195, 1.879], [12.367, 13.384, 13.648], [11.9, 12.962, 4.028], [5.43, 11.5, 13.182], [5.099, 0.635, 4.882], [3.836, 9.363, 6.632], [3.346, 12.86, 7.481], [5.83, 10.704, 9.549], [5.338, 3.793, 0.811], [13.994, 5.214, 1.54], [7.348, 0.224, 8.823], [9.199, 6.28, 6.614], [1.406, 1.918, 0.385], [10.532, 1.227, 6.586], [1.928, 11.835, 4.288], [9.234, 12.004, 13.102], [11.944, 2.329, 2.985], [12.451, 4.314, 9.761], [0.222, 0.931, 10.811], [13.782, 13.227, 7.501], [4.29, 10.408, 2.409], [9.96, 6.819, 12.445], [10.553, 9.973, 6.693], [1.065, 8.924, 0.715], [5.166, 4.319, 4.404], [10.553, 1.061, 10.68], [2.941, 3.889, 11.049], [5.332, 7.487, 0.587], [6.554, 3.515, 10.149], [6.416, 7.812, 4.25], [4.111, 0.37, 10.649], [8.57, 1.535, 3.649], [12.002, 9.623, 11.959], [7.03, 1.0, 12.606], [1.8, 12.382, 0.575]], "Si": [[0.243, 13.991, 0.828], [12.327, 1.074, 12.058], [4.508, 4.187, 9.391], [1.485, 11.784, 8.326], [3.946, 3.524, 2.665], [6.158, 1.248, 10.427], [4.041, 5.628, 0.251], [3.106, 5.928, 12.145], [10.791, 0.929, 4.378], [12.442, 6.607, 9.336], [6.221, 11.013, 1.283], [7.052, 13.759, 4.13], [4.309, 6.516, 9.098], [4.944, 7.511, 5.994], [13.801, 7.197, 0.072], [4.744, 8.138, 2.709], [7.447, 12.218, 9.99], [7.253, 12.651, 12.316]]}}, "run_times": ["melt and quench on a learned NEP in LAMMPS, and an anneal on PET-MAD-S 1.6, 6 runs (100 atoms): 889 to 1,279 s each on 4 vCPUs (AMD EPYC, Intel Xeon).", "r²SCAN+rVV10 relaxation in VASP, 6 runs (100 atoms): 501 to 879 s each on 16 vCPUs (AMD EPYC, Intel Xeon).", "r²SCAN response to a field in VASP, 4 runs (100 atoms): 1,395 to 2,387 s each on 16 vCPUs (AMD EPYC, Intel Xeon).", "r²SCAN+rVV10 force constants in VASP, 4 runs (100 atoms): 427 to 609 s each on 16 vCPUs (AMD EPYC, Intel Xeon).", "r²SCAN+rVV10 elastic constants in VASP, 6 runs (100 atoms): 692 to 967 s each on 16 vCPUs (AMD EPYC, Intel Xeon).", "HSE06 levels in VASP, 4 runs (100 atoms): 107 to 174 s each on 16 vCPUs (AMD EPYC, Intel Xeon).", "r²SCAN optical spectrum in VASP, 4 runs (100 atoms): 391 to 599 s each on 16 vCPUs (AMD EPYC, Intel Xeon)."]}